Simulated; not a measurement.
{"formula": "NpNi", "space_group": "Fd-3m", "property": "Bader charges", "method": {"name": "r²SCAN, with Bader's analysis of the density", "program": "our DFT code", "known_error": "In our tests on over 100 crystals, our DFT code's and VASP's mean charges of an element differed by 0.01 e in the median, and by about 0.3 e at most, in perchlorates, where our DFT code's match a calculation with all the electrons."}, "notes": ["A Bader charge is not an oxidation state: in a salt it's usually smaller, and in an alloy it also counts how the atoms share the space.", "Our own script averages the atoms' charges, and gives any maximum of the density on a bond between two like atoms of a non-metal or metalloid to those atoms.", "The values leave out spin–orbit coupling.", "The remaining notes are on the crystal's structure and ground state.", "A partly filled 5f shell has several states in r²SCAN, and a calculation can end in one that is up to 0.1 eV per atom above the lowest, with another gap and another ranking of the magnetic orders. In our tests, r²SCAN's volumes for metals with moments on uranium, plutonium or americium ran from 6% too small to 15% too large.", "The ground state's moments on neptunium are the spins alone, without the orbital moments that spin–orbit coupling brings. The real moments on neptunium, and their order, may be quite different, and in many such metals they vanish.", "In an intermetallic compound, boride, carbide or silicide of a transition metal, the gap in r²SCAN can be too wide as well as too narrow.", "r²SCAN can choose the wrong magnetic order, or give one to a crystal that really has none."], "structure": {"origin_choice": 2, "cell": {"a": 6.21}, "sites": [["Np", "8a", 0.125, 0.125, 0.125], ["Ni", "8b", 0.375, 0.375, 0.375]], "relaxed_in": "r²SCAN", "starting_structure": "a calculated one from the Alexandria database"}, "values": {"mean_charges_e": {"Np": 0.48, "Ni": -0.48}, "mean_basin_volumes_Å3": {"Np": 17.4, "Ni": 12.5}}, "ground_state": {"method": "r²SCAN", "program": "our DFT code", "energy_above_hull_meV_per_atom": 0, "magnetic_order": "antiferromagnetic"}, "run_times": {"this_property": ["Our DFT code, r²SCAN single point with Bader charges (4 atoms, 15×15×15 k-mesh, spin-polarised): 63 s on 4 vCPUs (AMD EPYC)."]}}